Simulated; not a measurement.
{"formula": "EuPdPtAl2", "space_group": "P4/nmm", "property": "relaxed structure and formation energy", "method": {"name": "r²SCAN", "program": "dft", "known_error": "On alloys and other crystals with few anions or none in our tests, it missed measured formation enthalpies by 0.05 eV per atom and volumes by 1.5% on average. Its competing phases and elements may have used any of our builds. Put on one zero, their energies agreed within 0.13 meV per atom in nine of ten, but about one magnetic run in fifty ended in another state."}, "notes": ["A learned potential took the relaxation's first steps, and DFT finished it. No distortion of lower symmetry was looked for, except any that an order of spins or orbitals brings, so the crystal may be unstable against one.", "The values with spin–orbit coupling rest on a further run, with no atom moved and the spins started along c. All the others leave it out.", "The hull is built from a list of measured and predicted phases of these elements, in the same method. Most of those were relaxed by a learned potential and then loosely by DFT, which in a few left the potential's cell as it was.", "In our tests the cohesive energies of 22 transition metals missed by 0.4 eV per atom on average, and a compound carries its elements' errors in proportion.", "The states at the Fermi level are averaged over about 0.1 eV.", "A label such as Al1 counts that element's sites, in the structure's order.", "Our list of phases has no other structure of this formula, so none was compared.", "r²SCAN puts Eu's filled 4f levels too high, which narrows the gap of a compound of divalent Eu or closes it, and its volume can be 5% too small.", "r²SCAN can choose the wrong magnetic order in a metal."], "caution": "Some of these results are doubtful; see the notes after them.", "values": {"formation_energy_eV_per_atom": -1.0, "energy_above_hull_meV_per_atom": 0, "cohesive_energy_eV_per_atom": 4.83, "band_gap_eV": 0.0, "states_at_fermi_level_per_eV_per_atom": 0.71, "unenhanced_sommerfeld_coefficient_mJ_per_K2_per_mol_of_atoms": 1.67, "density_g_per_cm3": 8.77, "volume_Å3_per_atom": 19.22, "magnetic_order": "antiferromagnetic", "kind_of_order_is_decided_in_this_method": true, "net_moment_μB_per_formula_unit": 0.0, "formation_energy_with_spin_orbit_eV_per_atom": -0.998, "band_gap_with_spin_orbit_eV": 0.0, "states_at_fermi_level_with_spin_orbit_per_eV_per_atom": 0.83, "dimensions_of_bonding": 3, "is_polar": false, "nearest_neighbours_Å": {"Pt–Al": 2.5, "Pd–Al": 2.51, "Eu–Pt": 3.31}, "neighbours": {"Eu": "4 Pt at 3.31 Å, 8 Al (4 at 3.33 and 4 at 3.36 Å) and 4 Pd at 3.33 Å", "Pd": "4 Al at 2.51 Å, 4 Pd at 3.07 Å and 4 Eu at 3.33 Å [distorted cuboctahedron]", "Pt": "5 Al (1 at 2.50 and 4 at 2.55 Å) and 4 Eu at 3.31 Å", "Al1": "4 Pt at 2.55 Å, 4 Al at 3.07 Å and 4 Eu at 3.36 Å [distorted cuboctahedron]", "Al2": "1 Pt at 2.50 Å, 4 Pd at 2.51 Å and 4 Eu at 3.33 Å"}, "lowest_mixture_of_other_formulas": [{"formula": "Eu2PdPt3Al4", "space_group": "P-4m2", "share_of_atoms": 0.667, "formation_energy_eV_per_atom": -1.067, "structure_is_by_analogy": true}, {"formula": "EuPd2Al3", "space_group": "P6/mmm", "share_of_atoms": 0.171, "formation_energy_eV_per_atom": -0.802, "structure_is_from": "the Materials Project"}, {"formula": "EuPd3Al2", "space_group": "P6/mmm", "share_of_atoms": 0.114, "formation_energy_eV_per_atom": -0.879, "structure_is_from": "OQMD"}, {"formula": "Eu2Pd2Al", "space_group": "C2/c", "share_of_atoms": 0.048, "formation_energy_eV_per_atom": -0.767, "structure_is_by_analogy": true}], "energy_above_that_mixture_meV_per_atom": -15}, "structure": {"origin_choice": 2, "cell": {"a": 4.342, "c": 10.193}, "sites": [["Eu", "2c", 0.25, 0.25, 0.2483], ["Pd", "2a", 0.75, 0.25, 0], ["Pt", "2c", 0.25, 0.25, 0.6314], ["Al", "2b", 0.75, 0.25, 0.5], ["Al", "2c", 0.25, 0.25, 0.8772]], "relaxed_in": "r²SCAN", "before_relaxation": {"source": "a guess, made by putting other elements into another crystal's structure, and relaxing or resizing it with learned potentials", "space_group": "P4/nmm", "origin_choice": 2, "cell": {"a": 4.347, "c": 10.165}, "sites": [["Eu", "2c", 0.25, 0.25, 0.2484], ["Pd", "2a", 0.75, 0.25, 0], ["Pt", "2c", 0.25, 0.25, 0.6306], ["Al", "2b", 0.75, 0.25, 0.5], ["Al", "2c", 0.25, 0.25, 0.8751]]}}, "notes_on_the_results": {"notes": ["The formation energy is relative to distorted bcc Eu (antiferromagnetic in r²SCAN), fcc Pd (ferromagnetic in r²SCAN, unlike the real metal; the moments lower that metal by about 10 meV per Pd atom), fcc Pt and fcc Al.", "The relaxed crystal is itself among the listed phases, one built by analogy with a form of LaPdPtAl₂.", "In its magnetic order, a distortion strains the crystal by up to 0.8%, which is averaged out in the structure that is given."]}, "run_times": {"relaxation_and_ground_state": ["The learned potential PET-OMat, first guess at the structure, which DFT may not use (10 atoms): 10 s on 4 vCPUs (AMD EPYC).", "r²SCAN single point, 4 runs (10 atoms, spin-polarised): from 8 s (64 k-points) to 13 s (192 k-points, light settings) on 4 vCPUs (AMD EPYC), summing to 40 s.", "r²SCAN single point, 8 runs (spin-polarised): from 8 s (20 atoms, 96 k-points, light settings) to 42 s (20 atoms, 98 k-points, light settings) on 16 vCPUs, summing to 2.1 min.", "r²SCAN relaxation, 2 runs (spin-polarised): 7 s (10 atoms, 196 k-points, 4 steps) and 89 s (20 atoms, 256 k-points, 6 steps) on 16 vCPUs.", "r²SCAN single point with band energies (20 atoms, 256 k-points, bands at 138 k-points, spin-polarised): 48 s on 16 vCPUs (AMD EPYC).", "r²SCAN single point with density of states (20 atoms, 75 k-points, 600-point k-mesh for the density of states, spin-polarised): 19 s on 16 vCPUs (AMD EPYC).", "r²SCAN+SOC single point with density of states (20 atoms, 75 k-points, 600-point k-mesh for the density of states): 90 s on 16 vCPUs (AMD EPYC).", "Together these used 1.7 vCPU-hours."]}}